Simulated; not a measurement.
{"series": "Guests making the same hops into vacancies of amorphous Mo₂C, in which only the guest changes", "guest": "Pd", "host": "amorphous Mo₂C", "what": "One Pd atom on a site of Mo, hopping into a vacancy of that site's element beside it. A real glass needn't diffuse by vacancies, which can close up, above all when it's warm.", "method": "Plane-wave PAW DFT in our DFT code, in neutral cells at the host's own lattice, with a Gaussian smearing of 0.1 eV and no vibrational terms. r²SCAN relaxed the atoms to about 0.025 eV/Å, and ran climbing-image elastic bands to 0.06, at the one k-point (¼, ¼, ¼) and without the program's default test that a top has only one unstable direction. Its energies are single points with a search for lower electronic states, on a shifted 2×2×2 mesh, with a smooth cutoff centred on 510 eV, and are extrapolated to no smearing. PBEsol and RPBE have the same structures, scaled to the host's volume in that functional, with no relaxation or search of their own, so a very low barrier can come out negative. They start from r²SCAN's state, or for a foreign guest from V to Ni afresh, with a moment on it.", "search": "The learned potential PET-MAD-S 1.6 tried 24 random vacancies, each with up to three of its nearest like atoms. 24 stayed open at both ends of a hop with a barrier, and each took its easiest such hop. r²SCAN ran 12 of them for the host's own atom, and these are among those that it confirmed. So they aren't a fair sample of all its sites, and probably favour that atom over a guest. A guest starts from that atom's band. The potential also relaxed three bowed paths for it, and r²SCAN ran the lowest that went another way, if that was about as low. Other neighbours' hops, and the vacancy's way back round the guest, weren't tried.", "definitions": "The substitution energy is that of exchanging a host atom for the guest, with both elements as reservoirs. It and the binding count from any lower state to which the host relaxed once its atom was put back (host_settled_by_eV). A vacancy's formation energy is against its own element too. The binding is positive where the guest makes the vacancy cheaper to form. The barrier is the path's top over its start. The activation over the host's own atom is the guest's barrier, less that atom's on the same hop and less the binding. An element's reference is its crystal, relaxed in each functional: face-centred cubic Pd (μB an atom: 0.4 in r²SCAN, 0.2 in PBEsol, 0.4 in RPBE, though the real metal is no magnet); body-centred cubic Mo. A rate is (kT/h) exp(−barrier/kT), with that prefactor assumed, for a guest that is already at the start. It ignores the hop back, and so is no rate of diffusion. Neighbours lie within 0.45 Å of the sum of the two covalent radii. Charges and volumes are Bader's, and are null where the program warned of unstable basins at or beside the guest, and for Be, whose charges proved erratic. Moments are Hirshfeld's, and in a host that is otherwise no magnet a small one on the cell alone may be an artefact. atoms_near lists those within 3.6 Å of the guest, by their x, y and z from it in Å. band is at the one k-point, and gives each image's distance of the guest from its start in Å, and its energy in eV. Of the other bands, an unfinished one was usually stopped as too high, so its top is no saddle, and one to no well ends under 0.05 eV below its top. band's_warnings are the program's own codes. estimated_change_at_a_relaxed_volume_eV comes from the pressures and the bulk modulus, and isn't included in any value.", "lab_check": "This sort of host hasn't been checked. In metallic glasses, changes between guests in the main method's mean activation over the host's own atom missed those in measured activation energies of diffusion by 105% of their size.", "known_errors": "Sites differ, and one guest's barriers in one host scatter by a median 60% of their mean. A missed path leaves a barrier too high. Twice as many bowed paths from another seed moved 48 barriers by a mean of 0.000 eV (0.0% of their mean size). Going from the one k-point to the mesh moved 1309 barriers of voids and vacancies by a mean of 0.05 eV (5% of their mean size), and a 3×3×3 mesh then moved 16 voids' barriers by a mean of 0.02 eV (1% of their mean size). VASP's r²SCAN, on the same structures, differed from 23 barriers by a mean of 0.005 eV (0.5% of their mean size). The test of a top's order left 13 voids' barriers unchanged, 12 of them in metallic glasses. Three more, in trial cells of nitrides, gave no comparison, as the repeat found a lower start. No larger cell was tried.", "the_host": {"cells": "3 periodic cells with no surface, chosen from four or five for a low energy and no strong Bragg peak, though so small a cell can be partly ordered or demixed. Learned potentials quenched them from the melt (NEP89, under 1 GPa, at about 40 and 200 K/ps). The learned PET-MAD-S 1.6 annealed each briefly and kept whichever of 470 or more local disturbances, swaps of unlike atoms among them, lowered it, and r²SCAN relaxed it to about zero stress. Such a glass can still settle further, and a deposited film can be more porous, less pure or crystalline.", "atoms_in_a_cell": {"C": 36, "Mo": 72}, "in_r²SCAN_without_spin": {"density_g_cm3": 9.02, "one_cell's_rough_bulk_modulus_GPa": 280, "states_at_the_Fermi_level_per_eV_and_atom": 0.53, "mean_Bader_charges_e": {"C": -1.48, "Mo": 0.74}}}, "over_the_hops": {"on_Mo_sites": {"substitution_energy_eV": {"count": 4, "mean": {"r²SCAN": 0.61, "PBEsol": 0.55, "RPBE": 0.59}, "r²SCAN's_range": [-0.06], "r²SCAN's_standard_error": 0.36, "methods'_agreement_beyond_0.05_eV": {"on_each_member's_sign": {"agree": 4, "disagree": 0}, "on_each_pair's_order": {"agree": 6, "disagree": 0}}}, "binding_to_the_vacancy_eV": {"count": 3, "mean": {"PBEsol": 0.45, "RPBE": 0.43}, "r²SCAN's_range": [0.31], "r²SCAN's_standard_error": 0.09, "methods'_agreement_beyond_0.05_eV": {"on_each_member's_sign": {"agree": 3, "disagree": 0}, "on_each_pair's_order": {"agree": 3, "disagree": 0}}}, "barrier_eV": {"count": 3, "mean": {"r²SCAN": 0.45, "PBEsol": 0.51, "RPBE": 0.42}, "r²SCAN's_range": [0.32, 0.53], "r²SCAN's_standard_error": 0.06, "methods'_agreement_beyond_0.05_eV": {"on_each_member's_sign": {"agree": 3, "disagree": 0}, "on_each_pair's_order": {"agree": 1, "disagree": 0, "too_close_to_tell": 2}}}, "activation_over_the_host's_own_atom_eV": {"count": 3, "mean": {"PBEsol": -0.78, "RPBE": -0.91}, "r²SCAN's_range": [-0.14], "r²SCAN's_standard_error": 0.51, "methods'_agreement_beyond_0.05_eV": {"on_each_member's_sign": {"agree": 2, "disagree": 0, "too_close_to_tell": 1}, "on_each_pair's_order": {"agree": 3, "disagree": 0}}}}}, "hops": [{"hop": 1, "cell": 1, "between_sites_of": "Mo", "doubts": ["Some of these results are doubtful; see the notes after them."], "barrier_eV": {"PBEsol": 0.56, "RPBE": 0.5}, "end_over_start_eV": {"r²SCAN": 0.46, "PBEsol": 0.51, "RPBE": 0.49}, "substitution_energy_eV": {"r²SCAN": 0.23, "PBEsol": 0.11, "RPBE": 0.22}, "binding_to_the_vacancy_eV": {"r²SCAN": 0.31, "PBEsol": 0.28, "RPBE": 0.28}, "activation_over_the_host's_own_atom_eV": {"r²SCAN": -0.14, "PBEsol": 0.03, "RPBE": -0.12}, "barrier_of_the_host's_own_atom_eV": {"r²SCAN": 0.32, "PBEsol": 0.25, "RPBE": 0.34}, "vacancy's_formation_energy_with_no_guest_eV": {"r²SCAN": 1.56, "PBEsol": 1.97, "RPBE": 1.5}, "log10_of_the_hop's_rate_per_s": {"100 °C": {"r²SCAN": 6.3, "PBEsol": 5.4, "RPBE": 6.1, "spread": 0.9}, "400 °C": {"r²SCAN": 9.5, "PBEsol": 9.0, "RPBE": 9.4, "spread": 0.5}}, "in_r²SCAN": {"with_no_vacancy": {"distance_from_the_site_Å": 0.3, "neighbours": {"C": {"count": 1, "shortest_Å": 2.31, "mean_Å": 2.31}, "Mo": {"count": 9, "shortest_Å": 2.57, "mean_Å": 2.75}}, "charge_e": -0.72, "volume_Å³": 16.6, "moment_μB": 0.0}, "at_the_start": {"neighbours": {"C": {"count": 1, "shortest_Å": 2.11, "mean_Å": 2.11}, "Mo": {"count": 9, "shortest_Å": 2.67, "mean_Å": 2.88}}, "charge_e": -0.5, "volume_Å³": 18.2, "moment_μB": 0.0, "atoms_near": "C 0.80 0.88 1.74; Mo 1.99 -1.77 -0.07; Mo -0.09 1.70 -2.08; Mo -1.64 -0.61 -2.15; Mo 0.46 -1.32 2.41; Mo 1.88 2.06 -0.04; C -2.35 -1.50 -0.41; Mo -0.78 -2.73 0.24; Mo 1.73 -0.37 -2.32; Mo -2.51 -0.80 1.66; C -1.59 2.70 -0.95; Mo 2.72 0.20 1.92"}, "at_the_top": {"neighbours": {"C": {"count": 2, "shortest_Å": 2.02, "mean_Å": 2.24}, "Mo": {"count": 6, "shortest_Å": 2.69, "mean_Å": 2.93}}, "charge_e": -0.15, "volume_Å³": 17.9, "moment_μB": 0.0, "atoms_near": "C 1.41 0.18 1.43; C -1.00 1.90 -1.19; Mo 0.55 0.96 -2.45; Mo -1.99 -1.50 1.35; Mo 2.46 1.38 -0.41; C -1.82 -2.19 -0.74; Mo -1.02 -1.34 -2.46; Mo 0.99 -1.98 2.06; Mo 0.22 3.18 -0.23; Mo -0.23 -3.39 -0.09; Mo 1.65 2.27 1.92; Mo 2.40 -2.38 -0.46; Mo -2.47 1.02 -2.18; Mo 0.48 0.44 3.40; C -0.83 -1.22 3.13; C -2.50 1.92 1.48"}, "moving_most_across_the_top": "the guest", "at_the_end": {"neighbours": {"C": {"count": 2, "shortest_Å": 2.02, "mean_Å": 2.13}, "Mo": {"count": 9, "shortest_Å": 2.75, "mean_Å": 3.07}}, "charge_e": -0.09, "volume_Å³": 17.6, "moment_μB": 0.0}, "jump_Å": 1.43, "neighbours_left_behind": 4, "other_atoms_that_moved_over_1_Å": [], "band": [[0.0, 0.0], [0.1, 0.02], [0.4, 0.19], [0.6, 0.4], [0.9, 0.53], [1.2, 0.49], [1.4, 0.47]], "moved_with_spin": false, "rise_in_the_cell's_pressure_from_start_to_top_GPa": -0.24, "estimated_change_at_a_relaxed_volume_eV": {"barrier": -0.01}}, "notes_on_the_results": {"doubts": ["The end lies under 0.05 eV below the top, on the band or in the single points, so the guest may fall straight back."]}}, {"hop": 2, "cell": 1, "between_sites_of": "Mo", "barrier_eV": {"r²SCAN": 0.32, "PBEsol": 0.47, "RPBE": 0.3}, "end_over_start_eV": {"r²SCAN": 0.03, "PBEsol": 0.02, "RPBE": 0.05}, "substitution_energy_eV": {"PBEsol": 1.62, "RPBE": 1.57}, "binding_to_the_vacancy_eV": {"RPBE": 0.57}, "activation_over_the_host's_own_atom_eV": {"PBEsol": -1.73, "RPBE": -1.84}, "barrier_of_the_host's_own_atom_eV": {"r²SCAN": 1.57, "PBEsol": 1.57, "RPBE": 1.57}, "vacancy's_formation_energy_with_no_guest_eV": {"r²SCAN": 2.3, "PBEsol": 2.8, "RPBE": 2.22}, "log10_of_the_hop's_rate_per_s": {"100 °C": {"r²SCAN": 8.5, "PBEsol": 6.6, "RPBE": 8.8, "spread": 2.2}, "400 °C": {"r²SCAN": 10.7, "PBEsol": 9.6, "RPBE": 10.9, "spread": 1.3}}, "in_r²SCAN": {"with_no_vacancy": {"distance_from_the_site_Å": 0.1, "neighbours": {"C": {"count": 2, "shortest_Å": 2.12, "mean_Å": 2.16}, "Mo": {"count": 10, "shortest_Å": 2.76, "mean_Å": 2.89}}, "charge_e": -0.22, "volume_Å³": 14.9, "moment_μB": 0.0}, "at_the_start": {"neighbours": {"C": {"count": 3, "shortest_Å": 2.2, "mean_Å": 2.33}, "Mo": {"count": 10, "shortest_Å": 2.78, "mean_Å": 2.98}}, "charge_e": -0.14, "volume_Å³": 16.5, "moment_μB": 0.0, "atoms_near": "C 1.66 -0.49 1.37; C -1.46 1.64 -0.64; C -1.18 -0.27 2.20; Mo -1.34 1.89 1.53; Mo -2.23 -0.20 -1.64; C -0.58 -1.33 -2.40; Mo 2.80 0.28 -0.23; Mo -0.91 -2.59 -0.68; Mo 1.27 2.48 0.66; Mo 1.67 -2.41 0.23; Mo -2.90 -0.28 0.95; Mo 1.57 -1.48 -2.31; Mo 0.54 0.94 3.08; Mo 0.57 -1.71 2.77; C 2.33 2.14 -1.05; C -0.07 -3.27 1.29"}, "at_the_top": {"neighbours": {"C": {"count": 2, "shortest_Å": 2.07, "mean_Å": 2.15}, "Mo": {"count": 6, "shortest_Å": 2.77, "mean_Å": 2.89}}, "charge_e": 0.0, "volume_Å³": 17.4, "moment_μB": 0.0}, "moving_most_across_the_top": "the guest", "at_the_end": {"neighbours": {"C": {"count": 3, "shortest_Å": 2.21, "mean_Å": 2.25}, "Mo": {"count": 11, "shortest_Å": 2.89, "mean_Å": 3.03}}, "charge_e": -0.06, "volume_Å³": 16.5, "moment_μB": 0.0}, "jump_Å": 2.4, "neighbours_left_behind": 8, "other_atoms_that_moved_over_1_Å": [], "band": [[0.0, 0.0], [0.1, 0.05], [0.5, 0.19], [1.0, 0.4], [1.7, 0.11], [2.2, -0.03], [2.3, 0.04], [2.4, -0.04]], "moved_with_spin": false, "rise_in_the_cell's_pressure_from_start_to_top_GPa": 0.57, "estimated_change_at_a_relaxed_volume_eV": {"barrier": 0.0}}}, {"hop": 3, "cell": 2, "between_sites_of": "Mo", "barrier_eV": {"r²SCAN": 0.53, "PBEsol": 0.5, "RPBE": 0.47}, "end_over_start_eV": {"r²SCAN": -0.07, "PBEsol": -0.05, "RPBE": -0.04}, "substitution_energy_eV": {"r²SCAN": -0.06, "PBEsol": -0.14, "RPBE": -0.07}, "binding_to_the_vacancy_eV": {"r²SCAN": 0.49, "PBEsol": 0.44, "RPBE": 0.45}, "activation_over_the_host's_own_atom_eV": {"r²SCAN": -0.81, "RPBE": -0.76}, "barrier_of_the_host's_own_atom_eV": {"r²SCAN": 0.85, "PBEsol": 0.68, "RPBE": 0.78}, "vacancy's_formation_energy_with_no_guest_eV": {"r²SCAN": 2.46, "PBEsol": 2.88, "RPBE": 2.36}, "log10_of_the_hop's_rate_per_s": {"100 °C": {"r²SCAN": 5.7, "PBEsol": 6.2, "RPBE": 6.6, "spread": 0.9}, "400 °C": {"r²SCAN": 9.2, "PBEsol": 9.4, "RPBE": 9.7, "spread": 0.5}}, "in_r²SCAN": {"with_no_vacancy": {"distance_from_the_site_Å": 0.1, "neighbours": {"C": {"count": 2, "shortest_Å": 2.22, "mean_Å": 2.38}, "Mo": {"count": 10, "shortest_Å": 2.58, "mean_Å": 2.84}}, "charge_e": -0.57, "volume_Å³": 16.4, "moment_μB": 0.0}, "at_the_start": {"neighbours": {"C": {"count": 2, "shortest_Å": 2.24, "mean_Å": 2.41}, "Mo": {"count": 9, "shortest_Å": 2.57, "mean_Å": 2.86}}, "charge_e": -0.47, "volume_Å³": 18.3, "moment_μB": 0.0}, "at_the_top": {"neighbours": {"C": {"count": 1, "shortest_Å": 2.56, "mean_Å": 2.56}, "Mo": {"count": 8, "shortest_Å": 2.55, "mean_Å": 2.89}}, "charge_e": -0.39, "volume_Å³": 18.6, "moment_μB": 0.0, "atoms_near": "Mo -2.22 0.63 1.09; C 2.32 0.96 0.48; Mo 2.28 -1.25 0.18; Mo 2.07 0.62 -1.81; Mo -1.78 1.15 -1.92; Mo 1.56 0.12 2.41; C -2.80 -0.19 -0.70; Mo -1.00 -1.35 2.38; C 0.26 1.72 -2.45; C -0.38 0.76 2.89; Mo 0.12 3.08 -0.92; Mo 0.15 -3.24 0.22; C -1.49 -0.59 -3.06; C -0.35 -2.94 -1.79; Mo 1.47 -2.20 -2.40"}, "moving_most_across_the_top": "the guest", "at_the_end": {"neighbours": {"C": {"count": 2, "shortest_Å": 2.25, "mean_Å": 2.27}, "Mo": {"count": 9, "shortest_Å": 2.69, "mean_Å": 2.98}}, "charge_e": -0.27, "volume_Å³": 17.8, "moment_μB": 0.0}, "jump_Å": 2.19, "neighbours_left_behind": 6, "other_atoms_that_moved_over_1_Å": [], "band": [[0.0, 0.0], [0.0, 0.03], [0.3, 0.22], [0.8, 0.46], [1.2, 0.32], [0.11], [1.9, 0.0], [2.1, -0.04], [2.2, -0.08]], "moved_with_spin": false, "rise_in_the_cell's_pressure_from_start_to_top_GPa": -0.31, "estimated_change_at_a_relaxed_volume_eV": {"barrier": -0.01}}}, {"hop": 4, "cell": 3, "between_sites_of": "Mo", "no_barrier": "The guest hardly rests at its start, as its path rises by under 0.05 eV, on the band or in the single points.", "no_binding": "The pair falls from its start with hardly any barrier, so that is no resting place.", "substitution_energy_eV": {"r²SCAN": 0.69, "PBEsol": 0.61, "RPBE": 0.67}, "barrier_of_the_host's_own_atom_eV": {"r²SCAN": 0.75, "PBEsol": 0.71, "RPBE": 0.61}, "vacancy's_formation_energy_with_no_guest_eV": {"r²SCAN": 1.33, "PBEsol": 1.71, "RPBE": 1.27}, "in_r²SCAN": {"with_no_vacancy": {"distance_from_the_site_Å": 0.3, "neighbours": {"C": {"count": 1, "shortest_Å": 2.37, "mean_Å": 2.37}, "Mo": {"count": 10, "shortest_Å": 2.56, "mean_Å": 2.8}}, "charge_e": -0.62, "volume_Å³": 15.7, "moment_μB": 0.0}, "at_the_start": {"neighbours": {"C": {"count": 2, "shortest_Å": 2.18, "mean_Å": 2.22}, "Mo": {"count": 10, "shortest_Å": 2.61, "mean_Å": 2.94}}, "charge_e": -0.4, "volume_Å³": 16.5, "moment_μB": 0.0, "atoms_near": "C 1.15 1.84 0.06; C -0.91 0.24 2.06; Mo 1.34 -2.22 0.35; Mo -0.59 2.05 -1.54; Mo -2.54 0.15 0.67; Mo 2.67 0.25 -0.32; Mo -1.48 -0.38 -2.44; C 2.15 -1.35 -1.48; Mo -0.93 -1.78 2.17; Mo -1.64 -2.53 -0.65; Mo -0.90 2.30 2.09; Mo 1.51 0.16 -2.91; Mo 0.58 -2.44 -2.26; C -2.72 -1.91 1.08"}}}], "run_times": ["r²SCAN relaxations and elastic bands in our DFT code, for a hop into a vacancy, 4 runs (107 atoms): 26 to 34 s each on one H200.", "searches for lower electronic states, and single points in r²SCAN, PBEsol and RPBE, in our DFT code, 5 runs (107 to 108 atoms): 27 to 96 s each on one H200.", "a search for paths on the learned potential PET-MAD-S 1.6, 4 runs (107 atoms): 71 to 611 s each on 4 vCPUs (AMD EPYC, Intel Xeon).", "r²SCAN relaxations and elastic bands in our DFT code, for a hop into a vacancy, 4 runs (107 atoms): 26 to 37 s each on one H100.", "searches for lower electronic states, and single points in r²SCAN, PBEsol and RPBE, in our DFT code, 10 runs (107 to 108 atoms): 29 to 88 s each on one H100.", "r²SCAN relaxations in our DFT code, of a guest on the host's site, 4 runs (108 atoms): 105 to 153 s each on 8 vCPUs (AMD EPYC 9755).", "r²SCAN relaxation of an element's crystal in our DFT code, 2 runs (1 atoms): 9 s each on 8 vCPUs (AMD EPYC).", "PBEsol relaxation of an element's crystal in our DFT code, 2 runs (1 atoms): 7 to 9 s each on 8 vCPUs (AMD EPYC).", "RPBE relaxation of an element's crystal in our DFT code, 2 runs (1 atoms): 6 to 8 s each on 8 vCPUs (AMD EPYC)."]}